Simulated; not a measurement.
{"material": "amorphous B₂Ba₂O₅ on 4H-SiC", "family": "amorphous insulators on GaN and silicon carbide", "design": {"channel": "4H-SiC", "host": "B", "guest": "Ba", "share": 0.5, "nitrogen": 0}, "what": "one periodic stack of amorphous B₂Ba₂O₅ and 4H-SiC(0001), with two interfaces", "formula": "Ba22B22C120H24O67Si120", "method": "Quenched from the melt with the learned potential PET-MAD, and partly relaxed in r²SCAN with the channel's inner planes held. The barriers use this stack's line-up, HSE06 edges for the channel, and dielectric-dependent PBE0 edges for the vibrating glass. The channel is two mirrored halves, whose backs are capped with hydrogen and face each other across a gap.", "check_against_measurements": {"summary": "Barriers for holes were compared with 18 photoemission values from three groups, mostly of simple oxides on GaN. A change of insulator within one group's values was 0.63 eV off, against 1.03 eV for predicting no change, but among the metal oxides alone it was hardly better than predicting no change. Barriers for electrons failed the same check (1.6 eV off, no better than no change), and oxynitrides, the interface's own dipole and the other properties are unchecked.", "properties": {"barrier for holes": {"bar": "missed, with an error in a change of 0.63 eV, where 0.5 was allowed and predicting no change gives 1.03", "least_change_taken_as_resolved": "0.65 eV"}}, "failed": {"barrier for electrons": "an error in a change of 1.63 eV, against a bar of 0.50 and 1.60 for predicting no change"}}, "known_limit": "Against 12 measured cases on GaN and SiC, ten of this method's conduction edges were within about 0.8 eV, as often high as low. MgO's was about 3 eV too low, and that of an oxide of Al and Ti 1.5 eV too high. So a change in the barrier for electrons between insulators was no better than predicting none.", "caveats": ["By our own rule, a cell is partly crystallised if its cations' strongest Bragg peak is over half a perfect crystal's. Glassy ones have 0.15 to 0.4 of it, and some lie between.", "The hybrid's gaps of these glasses can miss those of real films by about 2 eV either way. Silica's is 9.9 eV against a measured 8.9 (Afanas'ev and Stesmans, 2000), and MgO's barriers on GaN are 2.3 eV for holes and 0.1 for electrons, against a measured 1.2 and 2.8 (Supardan and colleagues, 2019)."], "quench_ps": 13.8, "partly_crystallised": false, "strongest_bragg_peak_of_the_cations": 0.17, "barriers_ev": {"electrons": -0.383, "holes": 3.198}, "r2scan_gap_at_one_k_point_ev": 1.742, "largest_force_left_ev_angstrom": 0.18, "structure_from_learned_potential": {"lattice_angstrom": [[9.228, 5.328, 0.0], [-9.228, 5.328, 0.0], [0.0, 0.0, 50.969]], "sites_fractional": [["Si", 0.9978, 0.4968, 0.539], ["Si", 0.169, 0.8364, 0.538], ["Si", 0.9988, 0.0021, 0.5406], ["Si", 0.1707, 0.3368, 0.5395], ["Si", 0.3368, 0.6695, 0.5388], ["Si", 0.3302, 0.1602, 0.538], ["Si", 0.5007, 0.5049, 0.5363], ["Si", 0.6639, 0.828, 0.5369], ["Si", 0.4934, 0.9994, 0.5363], ["Si", 0.6681, 0.3327, 0.5367], ["Si", 0.8332, 0.6639, 0.5386], ["Si", 0.8275, 0.1683, 0.5373], ["C", 0.1663, 0.6664, 0.5266], ["C", 0.3304, 0.9992, 0.5235], ["C", 0.1661, 0.1666, 0.5266], ["C", 0.3337, 0.5024, 0.5251], ["C", 0.5011, 0.8352, 0.5252], ["C", 0.4985, 0.3331, 0.5268], ["C", 0.6687, 0.6665, 0.5243], ["C", 0.8308, 0.0002, 0.527], ["C", 0.6627, 0.1654, 0.5244], ["C", 0.8333, 0.4988, 0.5252], ["C", 0.9996, 0.8348, 0.5267], ["C", 0.9994, 0.3312, 0.526], ["Si", 0.1664, 0.6664, 0.489], ["Si", 0.3322, 0.9996, 0.4876], ["Si", 0.1662, 0.1662, 0.4891], ["Si", 0.3328, 0.5004, 0.4884], ["Si", 0.4999, 0.8333, 0.4883], ["Si", 0.4994, 0.3331, 0.4886], ["Si", 0.6672, 0.6668, 0.4879], ["Si", 0.8332, 0.0002, 0.4889], ["Si", 0.6662, 0.1664, 0.4878], ["Si", 0.8337, 0.5001, 0.4884], ["Si", 0.0001, 0.8339, 0.4892], ["Si", 0.0001, 0.3331, 0.4888], ["C", 0.1667, 0.5, 0.476], ["C", 0.3333, 0.8333, 0.476], ["C", 0.1667, 1.0, 0.476], ["C", 0.3333, 0.3333, 0.476], ["C", 0.5, 0.6667, 0.476], ["C", 0.5, 0.1667, 0.476], ["C", 0.6667, 0.5, 0.476], ["C", 0.8333, 0.8333, 0.476], ["C", 0.6667, 1.0, 0.476], ["C", 0.8333, 0.3333, 0.476], ["C", 0.0, 0.6667, 0.476], ["C", 0.0, 0.1667, 0.476], ["Si", 0.1667, 0.5, 0.4389], ["Si", 0.3333, 0.8333, 0.4389], ["Si", 0.1667, 1.0, 0.4389], ["Si", 0.3333, 0.3333, 0.4389], ["Si", 0.5, 0.6667, 0.4389], ["Si", 0.5, 0.1667, 0.4389], ["Si", 0.6667, 0.5, 0.4389], ["Si", 0.8333, 0.8333, 0.4389], ["Si", 0.6667, 1.0, 0.4389], ["Si", 0.8333, 0.3333, 0.4389], ["Si", 0.0, 0.6667, 0.4389], ["Si", 0.0, 0.1667, 0.4389], ["C", 0.1667, 0.6667, 0.4265], ["C", 0.3333, 0.0, 0.4265], ["C", 0.1667, 0.1667, 0.4265], ["C", 0.3333, 0.5, 0.4265], ["C", 0.5, 0.8333, 0.4265], ["C", 0.5, 0.3333, 0.4265], ["C", 0.6667, 0.6667, 0.4265], ["C", 0.8333, 0.0, 0.4265], ["C", 0.6667, 0.1667, 0.4265], ["C", 0.8333, 0.5, 0.4265], ["C", 0.0, 0.8333, 0.4265], ["C", 0.0, 0.3333, 0.4265], ["Si", 0.1667, 0.6667, 0.3895], ["Si", 0.3333, 0.0, 0.3895], ["Si", 0.1667, 0.1667, 0.3895], ["Si", 0.3333, 0.5, 0.3895], ["Si", 0.5, 0.8333, 0.3895], ["Si", 0.5, 0.3333, 0.3895], ["Si", 0.6667, 0.6667, 0.3895], ["Si", 0.8333, 0.0, 0.3895], ["Si", 0.6667, 0.1667, 0.3895], ["Si", 0.8333, 0.5, 0.3895], ["Si", 0.0, 0.8333, 0.3895], ["Si", 0.0, 0.3333, 0.3895], ["C", 1.0, 0.5, 0.3772], ["C", 0.1667, 0.8333, 0.3772], ["C", 0.0, 0.0, 0.3772], ["C", 0.1667, 0.3333, 0.3772], ["C", 0.3333, 0.6667, 0.3772], ["C", 0.3333, 0.1667, 0.3772], ["C", 0.5, 0.5, 0.3772], ["C", 0.6667, 0.8333, 0.3772], ["C", 0.5, 1.0, 0.3772], ["C", 0.6667, 0.3333, 0.3772], ["C", 0.8333, 0.6667, 0.3772], ["C", 0.8333, 0.1667, 0.3772], ["Si", 1.0, 0.5, 0.3401], ["Si", 0.1667, 0.8333, 0.3401], ["Si", 0.0, 0.0, 0.3401], ["Si", 0.1667, 0.3333, 0.3401], ["Si", 0.3333, 0.6667, 0.3401], ["Si", 0.3333, 0.1667, 0.3401], ["Si", 0.5, 0.5, 0.3401], ["Si", 0.6667, 0.8333, 0.3401], ["Si", 0.5, 1.0, 0.3401], ["Si", 0.6667, 0.3333, 0.3401], ["Si", 0.8333, 0.6667, 0.3401], ["Si", 0.8333, 0.1667, 0.3401], ["C", 0.1667, 0.6667, 0.3277], ["C", 0.3333, 0.0, 0.3277], ["C", 0.1667, 0.1667, 0.3277], ["C", 0.3333, 0.5, 0.3277], ["C", 0.5, 0.8333, 0.3277], ["C", 0.5, 0.3333, 0.3277], ["C", 0.6667, 0.6667, 0.3277], ["C", 0.8333, 0.0, 0.3277], ["C", 0.6667, 0.1667, 0.3277], ["C", 0.8333, 0.5, 0.3277], ["C", 0.0, 0.8333, 0.3277], ["C", 0.0, 0.3333, 0.3277], ["H", 0.1667, 0.6667, 0.3067], ["H", 0.3333, 0.0, 0.3067], ["H", 0.1667, 0.1667, 0.3067], ["H", 0.3333, 0.5, 0.3067], ["H", 0.5, 0.8333, 0.3067], ["H", 0.5, 0.3333, 0.3067], ["H", 0.6667, 0.6667, 0.3067], ["H", 0.8333, 0.0, 0.3067], ["H", 0.6667, 0.1667, 0.3067], ["H", 0.8333, 0.5, 0.3067], ["H", 0.0, 0.8333, 0.3067], ["H", 0.0, 0.3333, 0.3067], ["Si", 0.9947, 0.5009, 0.0006], ["Si", 0.1653, 0.8379, 0.0006], ["Si", 0.9975, 0.9949, 0.001], ["Si", 0.1646, 0.3377, 0.9972], ["Si", 0.3365, 0.6719, 0.0008], ["Si", 0.3353, 0.1735, 0.0004], ["Si", 0.498, 0.4977, 0.0005], ["Si", 0.6588, 0.8334, 0.9983], ["Si", 0.4996, 0.9962, 1.0], ["Si", 0.6561, 0.3311, 0.9989], ["Si", 0.8338, 0.663, 0.0012], ["Si", 0.8342, 0.1679, 0.9966], ["C", 0.1655, 0.6691, 0.0118], ["C", 0.3339, 0.0031, 0.0118], ["C", 0.164, 0.1678, 0.0112], ["C", 0.3322, 0.5014, 0.0117], ["C", 0.5, 0.8343, 0.014], ["C", 0.4978, 0.3344, 0.0141], ["C", 0.6666, 0.6685, 0.0109], ["C", 0.8304, 0.9982, 0.0109], ["C", 0.6654, 0.1674, 0.0106], ["C", 0.8266, 0.4949, 0.0128], ["C", 0.9982, 0.8306, 0.0137], ["C", 0.9987, 0.3354, 0.0114], ["Si", 0.1666, 0.6671, 0.0492], ["Si", 0.3338, 0.0008, 0.0492], ["Si", 0.1663, 0.1676, 0.0488], ["Si", 0.3327, 0.4997, 0.049], ["Si", 0.5006, 0.8337, 0.0499], ["Si", 0.4998, 0.3334, 0.05], ["Si", 0.6666, 0.6675, 0.0489], ["Si", 0.8323, 0.9997, 0.0485], ["Si", 0.667, 0.1672, 0.0484], ["Si", 0.8315, 0.4982, 0.0496], ["Si", 0.9997, 0.8328, 0.05], ["Si", 0.9997, 0.3333, 0.0486], ["C", 0.1667, 0.5, 0.0616], ["C", 0.3333, 0.8333, 0.0616], ["C", 0.1667, 1.0, 0.0616], ["C", 0.3333, 0.3333, 0.0616], ["C", 0.5, 0.6667, 0.0616], ["C", 0.5, 0.1667, 0.0616], ["C", 0.6667, 0.5, 0.0616], ["C", 0.8333, 0.8333, 0.0616], ["C", 0.6667, 1.0, 0.0616], ["C", 0.8333, 0.3333, 0.0616], ["C", 0.0, 0.6667, 0.0616], ["C", 0.0, 0.1667, 0.0616], ["Si", 0.1667, 0.5, 0.0988], ["Si", 0.3333, 0.8333, 0.0988], ["Si", 0.1667, 1.0, 0.0988], ["Si", 0.3333, 0.3333, 0.0988], ["Si", 0.5, 0.6667, 0.0988], ["Si", 0.5, 0.1667, 0.0988], ["Si", 0.6667, 0.5, 0.0988], ["Si", 0.8333, 0.8333, 0.0988], ["Si", 0.6667, 1.0, 0.0988], ["Si", 0.8333, 0.3333, 0.0988], ["Si", 0.0, 0.6667, 0.0988], ["Si", 0.0, 0.1667, 0.0988], ["C", 0.1667, 0.6667, 0.1112], ["C", 0.3333, 0.0, 0.1112], ["C", 0.1667, 0.1667, 0.1112], ["C", 0.3333, 0.5, 0.1112], ["C", 0.5, 0.8333, 0.1112], ["C", 0.5, 0.3333, 0.1112], ["C", 0.6667, 0.6667, 0.1112], ["C", 0.8333, 0.0, 0.1112], ["C", 0.6667, 0.1667, 0.1112], ["C", 0.8333, 0.5, 0.1112], ["C", 0.0, 0.8333, 0.1112], ["C", 0.0, 0.3333, 0.1112], ["Si", 0.1667, 0.6667, 0.1482], ["Si", 0.3333, 0.0, 0.1482], ["Si", 0.1667, 0.1667, 0.1482], ["Si", 0.3333, 0.5, 0.1482], ["Si", 0.5, 0.8333, 0.1482], ["Si", 0.5, 0.3333, 0.1482], ["Si", 0.6667, 0.6667, 0.1482], ["Si", 0.8333, 0.0, 0.1482], ["Si", 0.6667, 0.1667, 0.1482], ["Si", 0.8333, 0.5, 0.1482], ["Si", 0.0, 0.8333, 0.1482], ["Si", 0.0, 0.3333, 0.1482], ["C", 1.0, 0.5, 0.1604], ["C", 0.1667, 0.8333, 0.1604], ["C", 0.0, 0.0, 0.1604], ["C", 0.1667, 0.3333, 0.1604], ["C", 0.3333, 0.6667, 0.1604], ["C", 0.3333, 0.1667, 0.1604], ["C", 0.5, 0.5, 0.1604], ["C", 0.6667, 0.8333, 0.1604], ["C", 0.5, 1.0, 0.1604], ["C", 0.6667, 0.3333, 0.1604], ["C", 0.8333, 0.6667, 0.1604], ["C", 0.8333, 0.1667, 0.1604], ["Si", 1.0, 0.5, 0.1976], ["Si", 0.1667, 0.8333, 0.1976], ["Si", 0.0, 0.0, 0.1976], ["Si", 0.1667, 0.3333, 0.1976], ["Si", 0.3333, 0.6667, 0.1976], ["Si", 0.3333, 0.1667, 0.1976], ["Si", 0.5, 0.5, 0.1976], ["Si", 0.6667, 0.8333, 0.1976], ["Si", 0.5, 1.0, 0.1976], ["Si", 0.6667, 0.3333, 0.1976], ["Si", 0.8333, 0.6667, 0.1976], ["Si", 0.8333, 0.1667, 0.1976], ["C", 0.1667, 0.6667, 0.21], ["C", 0.3333, 0.0, 0.21], ["C", 0.1667, 0.1667, 0.21], ["C", 0.3333, 0.5, 0.21], ["C", 0.5, 0.8333, 0.21], ["C", 0.5, 0.3333, 0.21], ["C", 0.6667, 0.6667, 0.21], ["C", 0.8333, 0.0, 0.21], ["C", 0.6667, 0.1667, 0.21], ["C", 0.8333, 0.5, 0.21], ["C", 0.0, 0.8333, 0.21], ["C", 0.0, 0.3333, 0.21], ["H", 0.1667, 0.6667, 0.231], ["H", 0.3333, 0.0, 0.231], ["H", 0.1667, 0.1667, 0.231], ["H", 0.3333, 0.5, 0.231], ["H", 0.5, 0.8333, 0.231], ["H", 0.5, 0.3333, 0.231], ["H", 0.6667, 0.6667, 0.231], ["H", 0.8333, 0.0, 0.231], ["H", 0.6667, 0.1667, 0.231], ["H", 0.8333, 0.5, 0.231], ["H", 0.0, 0.8333, 0.231], ["H", 0.0, 0.3333, 0.231], ["O", 0.3583, 0.6828, 0.5701], ["Ba", 0.6726, 0.3583, 0.8104], ["O", 0.8007, 0.1773, 0.5701], ["Ba", 0.5736, 0.9371, 0.6076], ["O", 0.8795, 0.5535, 0.7812], ["B", 0.3327, 0.9954, 0.5801], ["O", 0.3664, 0.6049, 0.8419], ["O", 0.9641, 0.1368, 0.7426], ["O", 0.5102, 0.1655, 0.7702], ["O", 0.3562, 0.6986, 0.9691], ["O", 0.895, 0.144, 0.8795], ["O", 0.2961, 0.4278, 0.6798], ["Ba", 0.6749, 0.1227, 0.7336], ["O", 0.4204, 0.6294, 0.7956], ["O", 0.1988, 0.8639, 0.5701], ["O", 0.616, 0.8739, 0.76], ["Ba", 0.3875, 0.0486, 0.9297], ["Ba", 0.2364, 0.028, 0.6487], ["O", 0.8512, 0.6523, 0.9691], ["O", 0.8167, 0.0544, 0.6446], ["O", 0.4925, 0.9649, 0.9683], ["Ba", 0.3715, 0.7091, 0.6876], ["O", 0.9875, 0.4829, 0.5705], ["O", 0.9722, 0.8817, 0.6774], ["O", 0.597, 0.2547, 0.7003], ["Ba", 0.4027, 0.8555, 0.7913], ["O", 0.4633, 0.8259, 0.9294], ["O", 0.9544, 0.3892, 0.7058], ["B", 0.3785, 0.3769, 0.9151], ["O", 0.2107, 0.1357, 0.8234], ["O", 0.1427, 0.6573, 0.7692], ["O", 0.3617, 0.046, 0.6915], ["O", 0.6759, 0.3191, 0.5693], ["Ba", 0.7787, 0.3108, 0.6599], ["B", 0.2273, 0.3848, 0.6555], ["Ba", 0.1735, 0.6178, 0.6013], ["O", 0.3602, 0.2027, 0.9684], ["O", 0.1656, 0.3492, 0.9658], ["Ba", 0.8679, 0.8107, 0.6049], ["O", 0.3417, 0.2152, 0.7455], ["B", 0.7504, 0.2631, 0.5831], ["Ba", 0.1778, 0.3153, 0.8581], ["O", 0.8258, 0.6557, 0.5701], ["O", 0.8575, 0.4185, 0.8508], ["O", 0.4872, 0.6571, 0.7329], ["O", 0.3431, 0.9943, 0.6076], ["Ba", 0.2566, 0.4045, 0.7659], ["O", 0.4207, 0.5192, 0.9105], ["B", 0.9638, 0.4563, 0.8659], ["Ba", 0.181, 0.5471, 0.9327], ["B", 0.0871, 0.9212, 0.9548], ["O", 0.1618, 0.4542, 0.6439], ["O", 0.6219, 0.3338, 0.9671], ["Ba", 0.2262, 0.9343, 0.7362], ["Ba", 0.5036, 0.436, 0.7088], ["O", 0.7493, 0.2635, 0.6094], ["O", 0.4784, 0.3449, 0.9298], ["B", 0.0121, 0.6067, 0.7757], ["O", 0.7651, 0.6255, 0.6834], ["O", 0.5705, 0.8862, 0.6582], ["O", 0.0037, 0.9685, 0.969], ["O", 0.1848, 0.3471, 0.5708], ["B", 0.6931, 0.6506, 0.8506], ["O", 0.633, 0.0358, 0.866], ["O", 0.074, 0.4882, 0.8799], ["O", 0.5124, 0.5275, 0.5687], ["O", 0.2549, 0.2667, 0.9052], ["O", 0.8436, 0.1646, 0.9657], ["B", 0.4591, 0.2574, 0.7623], ["O", 0.5014, 0.2166, 0.6573], ["B", 0.7068, 0.9958, 0.6635], ["Ba", 0.0034, 0.1388, 0.9319], ["O", 0.2091, 0.4217, 0.8119], ["B", 0.2056, 0.0375, 0.8091], ["B", 0.9145, 0.5828, 0.9543], ["O", 0.1076, 0.9498, 0.9296], ["B", 0.4864, 0.8297, 0.9566], ["O", 0.422, 0.8456, 0.7338], ["B", 0.0259, 0.5265, 0.7056], ["B", 0.4901, 0.3412, 0.9585], ["Ba", 0.0107, 0.1601, 0.6879], ["B", 0.4856, 0.1686, 0.6834], ["O", 0.6857, 0.5964, 0.8282], ["O", 0.4997, 0.4741, 0.9688], ["O", 0.6993, 0.7052, 0.8728], ["Ba", 0.6903, 0.6416, 0.9288], ["O", 0.2049, 0.9395, 0.7949], ["Ba", 0.4756, 0.7497, 0.8823], ["O", 0.5829, 0.6603, 0.6085], ["O", 0.3343, 0.1331, 0.5701], ["O", 0.9877, 0.0073, 0.5723], ["Ba", 0.0141, 0.2221, 0.6054], ["B", 0.5088, 0.7896, 0.742], ["B", 0.9492, 0.0142, 0.7484], ["O", 0.9413, 0.894, 0.7523], ["O", 0.2047, 0.2527, 0.645], ["B", 0.5717, 0.6587, 0.5824], ["O", 0.1002, 0.6624, 0.7037], ["O", 0.5288, 0.4019, 0.7708], ["Ba", 0.6763, 0.682, 0.7769], ["O", 0.6501, 0.797, 0.5695], ["O", 0.9103, 0.5834, 0.9288], ["O", 0.9853, 0.5215, 0.9685], ["O", 0.7416, 0.0683, 0.6876], ["B", 0.8681, 0.7532, 0.681], ["Ba", 0.4919, 0.3336, 0.6049], ["B", 0.3323, 0.5526, 0.817], ["O", 0.1577, 0.8581, 0.9683], ["O", 0.6212, 0.8235, 0.9664], ["O", 0.4683, 0.0024, 0.568], ["B", 0.7648, 0.0936, 0.8725]]}, "structure_after_r2scan": {"lattice_angstrom": [[9.228, 5.328, 0.0], [-9.228, 5.328, 0.0], [0.0, 0.0, 50.969]], "sites_fractional": [["Si", 0.0012, 0.4971, 0.5398], ["Si", 0.1683, 0.8366, 0.5372], ["Si", 0.9995, 0.005, 0.5398], ["Si", 0.1768, 0.3355, 0.5395], ["Si", 0.3369, 0.6699, 0.539], ["Si", 0.3304, 0.1597, 0.5376], ["Si", 0.5033, 0.5081, 0.5357], ["Si", 0.6665, 0.8301, 0.5362], ["Si", 0.4939, 0.9995, 0.5361], ["Si", 0.6684, 0.3338, 0.537], ["Si", 0.8351, 0.6649, 0.5381], ["Si", 0.8274, 0.1686, 0.5372], ["C", 0.1668, 0.6668, 0.5267], ["C", 0.3314, 0.9992, 0.5234], ["C", 0.1678, 0.1663, 0.5261], ["C", 0.3349, 0.5035, 0.5252], ["C", 0.5018, 0.8354, 0.5254], ["C", 0.4991, 0.3342, 0.5271], ["C", 0.671, 0.6682, 0.5239], ["C", 0.8314, 0.0018, 0.5265], ["C", 0.6628, 0.1663, 0.5245], ["C", 0.8355, 0.4988, 0.5257], ["C", 0.0001, 0.8363, 0.5265], ["C", 0.0024, 0.3312, 0.5269], ["Si", 0.1664, 0.6663, 0.489], ["Si", 0.3324, 0.9996, 0.4874], ["Si", 0.1665, 0.1661, 0.4888], ["Si", 0.3329, 0.5006, 0.4884], ["Si", 0.5, 0.8334, 0.4883], ["Si", 0.4995, 0.3333, 0.4886], ["Si", 0.6677, 0.667, 0.4877], ["Si", 0.8332, 0.0006, 0.4886], ["Si", 0.666, 0.1665, 0.4878], ["Si", 0.8342, 0.4999, 0.4886], ["Si", 0.0001, 0.8342, 0.4889], ["Si", 0.0009, 0.3329, 0.4891], ["C", 0.1667, 0.5, 0.476], ["C", 0.3333, 0.8333, 0.476], ["C", 0.1667, 1.0, 0.476], ["C", 0.3333, 0.3333, 0.476], ["C", 0.5, 0.6667, 0.476], ["C", 0.5, 0.1667, 0.476], ["C", 0.6667, 0.5, 0.476], ["C", 0.8333, 0.8333, 0.476], ["C", 0.6667, 1.0, 0.476], ["C", 0.8333, 0.3333, 0.476], ["C", 0.0, 0.6667, 0.476], ["C", 0.0, 0.1667, 0.476], ["Si", 0.1667, 0.5, 0.4389], ["Si", 0.3333, 0.8333, 0.4389], ["Si", 0.1667, 1.0, 0.4389], ["Si", 0.3333, 0.3333, 0.4389], ["Si", 0.5, 0.6667, 0.4389], ["Si", 0.5, 0.1667, 0.4389], ["Si", 0.6667, 0.5, 0.4389], ["Si", 0.8333, 0.8333, 0.4389], ["Si", 0.6667, 1.0, 0.4389], ["Si", 0.8333, 0.3333, 0.4389], ["Si", 0.0, 0.6667, 0.4389], ["Si", 0.0, 0.1667, 0.4389], ["C", 0.1667, 0.6667, 0.4265], ["C", 0.3333, 0.0, 0.4265], ["C", 0.1667, 0.1667, 0.4265], ["C", 0.3333, 0.5, 0.4265], ["C", 0.5, 0.8333, 0.4265], ["C", 0.5, 0.3333, 0.4265], ["C", 0.6667, 0.6667, 0.4265], ["C", 0.8333, 0.0, 0.4265], ["C", 0.6667, 0.1667, 0.4265], ["C", 0.8333, 0.5, 0.4265], ["C", 0.0, 0.8333, 0.4265], ["C", 0.0, 0.3333, 0.4265], ["Si", 0.1667, 0.6667, 0.3895], ["Si", 0.3333, 0.0, 0.3895], ["Si", 0.1667, 0.1667, 0.3895], ["Si", 0.3333, 0.5, 0.3895], ["Si", 0.5, 0.8333, 0.3895], ["Si", 0.5, 0.3333, 0.3895], ["Si", 0.6667, 0.6667, 0.3895], ["Si", 0.8333, 0.0, 0.3895], ["Si", 0.6667, 0.1667, 0.3895], ["Si", 0.8333, 0.5, 0.3895], ["Si", 0.0, 0.8333, 0.3895], ["Si", 0.0, 0.3333, 0.3895], ["C", 1.0, 0.5, 0.3772], ["C", 0.1667, 0.8333, 0.3772], ["C", 0.0, 0.0, 0.3772], ["C", 0.1667, 0.3333, 0.3772], ["C", 0.3333, 0.6667, 0.3772], ["C", 0.3333, 0.1667, 0.3772], ["C", 0.5, 0.5, 0.3772], ["C", 0.6667, 0.8333, 0.3772], ["C", 0.5, 1.0, 0.3772], ["C", 0.6667, 0.3333, 0.3772], ["C", 0.8333, 0.6667, 0.3772], ["C", 0.8333, 0.1667, 0.3772], ["Si", 1.0, 0.5, 0.3401], ["Si", 0.1667, 0.8333, 0.3401], ["Si", 0.0, 0.0, 0.3401], ["Si", 0.1667, 0.3333, 0.3401], ["Si", 0.3333, 0.6667, 0.3401], ["Si", 0.3333, 0.1667, 0.3401], ["Si", 0.5, 0.5, 0.3401], ["Si", 0.6667, 0.8333, 0.3401], ["Si", 0.5, 1.0, 0.3401], ["Si", 0.6667, 0.3333, 0.3401], ["Si", 0.8333, 0.6667, 0.3401], ["Si", 0.8333, 0.1667, 0.3401], ["C", 0.1667, 0.6667, 0.3277], ["C", 0.3333, 0.0, 0.3277], ["C", 0.1667, 0.1667, 0.3277], ["C", 0.3333, 0.5, 0.3277], ["C", 0.5, 0.8333, 0.3277], ["C", 0.5, 0.3333, 0.3277], ["C", 0.6667, 0.6667, 0.3277], ["C", 0.8333, 0.0, 0.3277], ["C", 0.6667, 0.1667, 0.3277], ["C", 0.8333, 0.5, 0.3277], ["C", 0.0, 0.8333, 0.3277], ["C", 0.0, 0.3333, 0.3277], ["H", 0.1667, 0.6667, 0.3067], ["H", 0.3333, 0.0, 0.3067], ["H", 0.1667, 0.1667, 0.3067], ["H", 0.3333, 0.5, 0.3067], ["H", 0.5, 0.8333, 0.3067], ["H", 0.5, 0.3333, 0.3067], ["H", 0.6667, 0.6667, 0.3067], ["H", 0.8333, 0.0, 0.3067], ["H", 0.6667, 0.1667, 0.3067], ["H", 0.8333, 0.5, 0.3067], ["H", 0.0, 0.8333, 0.3067], ["H", 0.0, 0.3333, 0.3067], ["Si", 0.995, 0.4996, 0.0012], ["Si", 0.1651, 0.8372, 0.0007], ["Si", 0.997, 0.9942, 0.0013], ["Si", 0.1645, 0.3365, 0.9974], ["Si", 0.3364, 0.6706, 0.0009], ["Si", 0.336, 0.1724, 0.0004], ["Si", 0.4983, 0.4968, 0.0005], ["Si", 0.6594, 0.8322, 0.9986], ["Si", 0.4997, 0.9949, 0.9996], ["Si", 0.6581, 0.3303, 0.9997], ["Si", 0.8343, 0.6622, 0.0014], ["Si", 0.8343, 0.1667, 0.9969], ["C", 0.1657, 0.6684, 0.0116], ["C", 0.3344, 0.0021, 0.0115], ["C", 0.1645, 0.1669, 0.011], ["C", 0.3325, 0.5004, 0.0115], ["C", 0.4999, 0.8335, 0.0138], ["C", 0.4981, 0.3337, 0.0141], ["C", 0.6669, 0.6673, 0.0107], ["C", 0.8304, 0.9975, 0.011], ["C", 0.6656, 0.1657, 0.0105], ["C", 0.8275, 0.4946, 0.0131], ["C", 0.998, 0.8301, 0.0137], ["C", 0.9988, 0.3342, 0.0114], ["Si", 0.1667, 0.6671, 0.0493], ["Si", 0.334, 0.0006, 0.0491], ["Si", 0.1664, 0.1674, 0.0488], ["Si", 0.3328, 0.4995, 0.049], ["Si", 0.5006, 0.8336, 0.0499], ["Si", 0.4997, 0.3332, 0.0501], ["Si", 0.6667, 0.6672, 0.0489], ["Si", 0.8321, 0.9994, 0.0487], ["Si", 0.6668, 0.1666, 0.0484], ["Si", 0.8316, 0.4981, 0.0497], ["Si", 0.9996, 0.8325, 0.0501], ["Si", 0.9996, 0.3331, 0.0487], ["C", 0.1667, 0.5, 0.0616], ["C", 0.3333, 0.8333, 0.0616], ["C", 0.1667, 1.0, 0.0616], ["C", 0.3333, 0.3333, 0.0616], ["C", 0.5, 0.6667, 0.0616], ["C", 0.5, 0.1667, 0.0616], ["C", 0.6667, 0.5, 0.0616], ["C", 0.8333, 0.8333, 0.0616], ["C", 0.6667, 1.0, 0.0616], ["C", 0.8333, 0.3333, 0.0616], ["C", 0.0, 0.6667, 0.0616], ["C", 0.0, 0.1667, 0.0616], ["Si", 0.1667, 0.5, 0.0988], ["Si", 0.3333, 0.8333, 0.0988], ["Si", 0.1667, 1.0, 0.0988], ["Si", 0.3333, 0.3333, 0.0988], ["Si", 0.5, 0.6667, 0.0988], ["Si", 0.5, 0.1667, 0.0988], ["Si", 0.6667, 0.5, 0.0988], ["Si", 0.8333, 0.8333, 0.0988], ["Si", 0.6667, 1.0, 0.0988], ["Si", 0.8333, 0.3333, 0.0988], ["Si", 0.0, 0.6667, 0.0988], ["Si", 0.0, 0.1667, 0.0988], ["C", 0.1667, 0.6667, 0.1112], ["C", 0.3333, 0.0, 0.1112], ["C", 0.1667, 0.1667, 0.1112], ["C", 0.3333, 0.5, 0.1112], ["C", 0.5, 0.8333, 0.1112], ["C", 0.5, 0.3333, 0.1112], ["C", 0.6667, 0.6667, 0.1112], ["C", 0.8333, 0.0, 0.1112], ["C", 0.6667, 0.1667, 0.1112], ["C", 0.8333, 0.5, 0.1112], ["C", 0.0, 0.8333, 0.1112], ["C", 0.0, 0.3333, 0.1112], ["Si", 0.1667, 0.6667, 0.1482], ["Si", 0.3333, 0.0, 0.1482], ["Si", 0.1667, 0.1667, 0.1482], ["Si", 0.3333, 0.5, 0.1482], ["Si", 0.5, 0.8333, 0.1482], ["Si", 0.5, 0.3333, 0.1482], ["Si", 0.6667, 0.6667, 0.1482], ["Si", 0.8333, 0.0, 0.1482], ["Si", 0.6667, 0.1667, 0.1482], ["Si", 0.8333, 0.5, 0.1482], ["Si", 0.0, 0.8333, 0.1482], ["Si", 0.0, 0.3333, 0.1482], ["C", 1.0, 0.5, 0.1604], ["C", 0.1667, 0.8333, 0.1604], ["C", 0.0, 0.0, 0.1604], ["C", 0.1667, 0.3333, 0.1604], ["C", 0.3333, 0.6667, 0.1604], ["C", 0.3333, 0.1667, 0.1604], ["C", 0.5, 0.5, 0.1604], ["C", 0.6667, 0.8333, 0.1604], ["C", 0.5, 1.0, 0.1604], ["C", 0.6667, 0.3333, 0.1604], ["C", 0.8333, 0.6667, 0.1604], ["C", 0.8333, 0.1667, 0.1604], ["Si", 1.0, 0.5, 0.1976], ["Si", 0.1667, 0.8333, 0.1976], ["Si", 0.0, 0.0, 0.1976], ["Si", 0.1667, 0.3333, 0.1976], ["Si", 0.3333, 0.6667, 0.1976], ["Si", 0.3333, 0.1667, 0.1976], ["Si", 0.5, 0.5, 0.1976], ["Si", 0.6667, 0.8333, 0.1976], ["Si", 0.5, 1.0, 0.1976], ["Si", 0.6667, 0.3333, 0.1976], ["Si", 0.8333, 0.6667, 0.1976], ["Si", 0.8333, 0.1667, 0.1976], ["C", 0.1667, 0.6667, 0.21], ["C", 0.3333, 0.0, 0.21], ["C", 0.1667, 0.1667, 0.21], ["C", 0.3333, 0.5, 0.21], ["C", 0.5, 0.8333, 0.21], ["C", 0.5, 0.3333, 0.21], ["C", 0.6667, 0.6667, 0.21], ["C", 0.8333, 0.0, 0.21], ["C", 0.6667, 0.1667, 0.21], ["C", 0.8333, 0.5, 0.21], ["C", 0.0, 0.8333, 0.21], ["C", 0.0, 0.3333, 0.21], ["H", 0.1667, 0.6667, 0.231], ["H", 0.3333, 0.0, 0.231], ["H", 0.1667, 0.1667, 0.231], ["H", 0.3333, 0.5, 0.231], ["H", 0.5, 0.8333, 0.231], ["H", 0.5, 0.3333, 0.231], ["H", 0.6667, 0.6667, 0.231], ["H", 0.8333, 0.0, 0.231], ["H", 0.6667, 0.1667, 0.231], ["H", 0.8333, 0.5, 0.231], ["H", 0.0, 0.8333, 0.231], ["H", 0.0, 0.3333, 0.231], ["O", 0.3552, 0.6826, 0.5706], ["Ba", 0.6959, 0.3539, 0.8127], ["O", 0.7956, 0.1757, 0.5701], ["Ba", 0.5854, 0.9397, 0.6055], ["O", 0.9232, 0.5397, 0.7839], ["B", 0.3311, 0.9938, 0.5795], ["O", 0.3857, 0.6545, 0.8369], ["O", 0.0116, 0.1475, 0.7418], ["O", 0.546, 0.1686, 0.7706], ["O", 0.3567, 0.6964, 0.969], ["O", 0.91, 0.1195, 0.8707], ["O", 0.3103, 0.4336, 0.679], ["Ba", 0.7178, 0.119, 0.736], ["O", 0.4761, 0.6248, 0.7963], ["O", 0.1951, 0.8636, 0.5696], ["O", 0.6629, 0.8724, 0.7617], ["Ba", 0.3724, 0.0416, 0.9305], ["Ba", 0.2497, 0.0299, 0.6485], ["O", 0.853, 0.6501, 0.969], ["O", 0.8328, 0.0794, 0.6473], ["O", 0.4915, 0.9616, 0.9677], ["Ba", 0.4059, 0.7326, 0.6889], ["O", 0.0006, 0.4845, 0.5715], ["O", 0.9696, 0.8442, 0.6677], ["O", 0.5934, 0.211, 0.7053], ["Ba", 0.4619, 0.8539, 0.8], ["O", 0.4668, 0.8175, 0.9289], ["O", 0.9589, 0.3683, 0.7012], ["B", 0.3891, 0.3551, 0.9136], ["O", 0.2828, 0.1357, 0.8282], ["O", 0.1906, 0.6436, 0.7756], ["O", 0.3619, 0.004, 0.6922], ["O", 0.6725, 0.32, 0.5698], ["Ba", 0.7595, 0.2999, 0.6591], ["B", 0.2448, 0.398, 0.6542], ["Ba", 0.1808, 0.6519, 0.6016], ["O", 0.3642, 0.2022, 0.9682], ["O", 0.1645, 0.347, 0.9656], ["Ba", 0.8995, 0.823, 0.6029], ["O", 0.3818, 0.2247, 0.7461], ["B", 0.7417, 0.2595, 0.5832], ["Ba", 0.2056, 0.2922, 0.861], ["O", 0.8303, 0.658, 0.5697], ["O", 0.881, 0.3969, 0.8507], ["O", 0.5303, 0.6568, 0.7342], ["O", 0.3357, 0.9833, 0.6075], ["Ba", 0.3077, 0.4149, 0.767], ["O", 0.4183, 0.4882, 0.9042], ["B", 0.9835, 0.429, 0.8665], ["Ba", 0.1771, 0.5454, 0.9343], ["B", 0.0747, 0.9105, 0.9548], ["O", 0.194, 0.4779, 0.6418], ["O", 0.6273, 0.3348, 0.9677], ["Ba", 0.284, 0.9418, 0.7421], ["Ba", 0.5203, 0.425, 0.7049], ["O", 0.7444, 0.2573, 0.6096], ["O", 0.4949, 0.3457, 0.9299], ["B", 0.0579, 0.5929, 0.7804], ["O", 0.7903, 0.5817, 0.6775], ["O", 0.5786, 0.9185, 0.6561], ["O", 0.9993, 0.9662, 0.9691], ["O", 0.2076, 0.3407, 0.5708], ["B", 0.7237, 0.6591, 0.8511], ["O", 0.6551, 0.007, 0.8529], ["O", 0.0897, 0.4565, 0.8813], ["O", 0.5224, 0.5392, 0.5681], ["O", 0.2711, 0.2296, 0.9061], ["O", 0.8445, 0.1628, 0.9658], ["B", 0.5009, 0.2643, 0.7624], ["O", 0.4882, 0.222, 0.666], ["B", 0.7182, 0.0006, 0.6648], ["Ba", 0.0031, 0.1382, 0.9332], ["O", 0.2751, 0.4193, 0.8156], ["B", 0.268, 0.0368, 0.813], ["B", 0.9128, 0.5764, 0.9546], ["O", 0.0844, 0.9292, 0.9292], ["B", 0.4884, 0.8268, 0.9566], ["O", 0.4648, 0.8444, 0.7368], ["B", 0.0439, 0.5036, 0.7039], ["B", 0.4973, 0.3398, 0.959], ["Ba", 0.0241, 0.1557, 0.6853], ["B", 0.4799, 0.1392, 0.6883], ["O", 0.7321, 0.6082, 0.8291], ["O", 0.5015, 0.4723, 0.9685], ["O", 0.7114, 0.7089, 0.8726], ["Ba", 0.6914, 0.6366, 0.9299], ["O", 0.2579, 0.9384, 0.7978], ["Ba", 0.4797, 0.7374, 0.8827], ["O", 0.6066, 0.6683, 0.6081], ["O", 0.3318, 0.1294, 0.5699], ["O", 0.9903, 0.0177, 0.5716], ["Ba", 0.0182, 0.2485, 0.6034], ["B", 0.5521, 0.788, 0.7441], ["B", 0.0024, 0.0279, 0.7479], ["O", 0.9997, 0.9105, 0.7524], ["O", 0.2149, 0.2623, 0.6434], ["B", 0.5935, 0.6689, 0.582], ["O", 0.1277, 0.6375, 0.7061], ["O", 0.5739, 0.4075, 0.7711], ["Ba", 0.7292, 0.6842, 0.7765], ["O", 0.6608, 0.805, 0.5692], ["O", 0.9082, 0.5734, 0.929], ["O", 0.9841, 0.5167, 0.9688], ["O", 0.7498, 0.0236, 0.6914], ["B", 0.8801, 0.7137, 0.6733], ["Ba", 0.4434, 0.3458, 0.6016], ["B", 0.3783, 0.5628, 0.8174], ["O", 0.1547, 0.8569, 0.968], ["O", 0.6219, 0.821, 0.9665], ["O", 0.4656, 0.0001, 0.568], ["B", 0.7837, 0.0663, 0.8616]]}, "definitions": "The barrier for holes is the channel's valence edge less the insulator's, and that for electrons is the insulator's conduction edge less the channel's. By our own rule, the glass's valence edge passes over one filled level for every 20 anions, which in oxides usually puts it 0.2 to 0.7 eV under the highest, and with nitrogen can put it further. Its conduction edge passes over up to as many empty levels that are spread over fewer than ten atoms.", "run_times": ["r²SCAN and HSE06 on the channel's crystal (8 atoms): 8 s on 16 vCPUs (Intel Xeon).", "melt, quench and vibrations of the glass with PET-MAD, 6 runs (108 atoms): 2,261 to 2,433 s each on 4 vCPUs (AMD EPYC).", "r²SCAN relaxation of the glass in the DFT code, 6 runs (108 atoms): 517 to 604 s each on 16 vCPUs (AMD EPYC).", "levels of the glass in the DFT code, once with HSE06 and twice with dielectric-dependent PBE0, 6 runs (108 atoms): 249 to 600 s each on 16 vCPUs (AMD EPYC, Intel Xeon).", "melt and quench of the insulator on the channel with PET-MAD, 10 runs (279 atoms): 724 to 1,791 s each on 16 vCPUs (AMD EPYC, Intel Xeon).", "r²SCAN relaxation of the stack in the DFT code, 10 runs (375 atoms): 254 to 774 s each on 16 vCPUs (AMD EPYC, Intel Xeon)."]}